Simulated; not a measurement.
{"formula": "Mn2Sn", "space_group": "Pnma", "property": "magnetic ground state among collinear orders", "method": {"name": "r²SCAN", "program": "dft", "known_error": "On metals of V to Ni other than oxides and halides in our tests, it told rightly whether a magnet has a net moment or is an antiferromagnet in 82 of 96, made strong magnets' net moments 14% too large on average, and gave moments to 13 of 22 that have no magnetic order. Its competing phases and elements may have used any of our builds. Put on one zero, their energies agreed within 0.13 meV per atom in nine of ten, but about one magnetic run in fifty ended in another state."}, "notes": ["The moments are spins alone, and a site's is that within a sphere whose radius is about 0.4 of its atom's shortest bond.", "A label such as Mn1 counts that element's sites, in the structure's order.", "The values with spin–orbit coupling rest on a further run, with no atom moved and the spins started along c. All the others leave it out.", "Plain r²SCAN's moments in the antiferromagnetic metals that we tested were about right where the measured ones are large, but 1 to 2 μB too high where those are about 2 μB or less. Plain r²SCAN also gives moments, small or large, to many metals that have no magnetic order.", "r²SCAN's large moments on Mn made several metals' volumes over 5% too large in our tests."], "caution": "Some of these results are doubtful; see the notes after them.", "values": {"magnetic_order": "antiferromagnetic", "kind_of_order_is_decided_in_this_method": true, "net_moment_μB_per_formula_unit": 0.0, "site_moments_μB": {"Mn1": [3.85, -3.85, 3.72, -3.72], "Mn2": [3.75, -3.75], "Sn": [0.04, -0.04]}, "with_spin_orbit": {"sizes_of_spin_moments_μB": {"Mn": {"from": 3.72, "to": 3.85}}}, "without_it_on_the_same_k_points": {"sizes_of_spin_moments_μB": {"Mn": {"from": 3.72, "to": 3.85}}}, "list_of_orders": [{"order": "the ground state's order (spins opposed in half of the Mn1–Mn2 pairs at 2.86 Å, half of the Mn1–Mn1 pairs at 2.88 Å and none of the Mn2–Mn2 pairs at 2.89 Å)", "energy_meV_per_magnetic_atom": -36}, {"order": "spins opposed in none of the Mn1–Mn2 pairs at 2.86 Å, none of the Mn1–Mn1 pairs at 2.88 Å and all of the Mn2–Mn2 pairs at 2.89 Å", "energy_meV_per_magnetic_atom": -30}, {"order": "spins opposed in none of the Mn1–Mn2 pairs at 2.86 Å, all of the Mn1–Mn1 pairs at 2.88 Å and none of the Mn2–Mn2 pairs at 2.89 Å", "energy_meV_per_magnetic_atom": -2.4}, {"order": "parallel spins", "energy_meV_per_magnetic_atom": 0}, {"order": "spins opposed in all of the Mn1–Mn2 pairs at 2.86 Å, none of the Mn1–Mn1 pairs at 2.88 Å and all of the Mn2–Mn2 pairs at 2.89 Å", "energy_meV_per_magnetic_atom": 1.3}]}, "measured": ["Measured on Mn2Sn (P63/mmc): saturation moment per atom 0.9 μB."], "structure": {"cell": {"a": 5.761, "b": 4.146, "c": 8.657}, "sites": [["Mn", "4c", 0.0954, 0.25, 0.2417], ["Mn", "4c", 0.139, 0.25, 0.5712], ["Sn", "4c", 0.1581, 0.25, 0.898]], "relaxed_in": "r²SCAN", "starting_structure": "a calculated one from the Open Quantum Materials Database"}, "ground_state": {"method": "r²SCAN", "program": "dft", "energy_above_hull_meV_per_atom": 47}, "notes_on_the_results": {"notes": ["By their coarse meshes of k-points, the list's energies can be several meV off.", "Spins are opposed in half of the Mn1–Mn2 pairs at 2.86 Å and in half of the Mn1–Mn1 pairs at 2.88 Å.", "This is the lowest state found from 28 collinear starts. The list's distances and energies, per Mn, are from rougher runs with fewer k-points, on one structure close to the final one. With the two compared states relaxed and with the full k-points, this state lies 25 meV per Mn below parallel spins. The list leaves out further states, from +6.4 up.", "By our own fit to the orders' energies, the couplings compete. So a non-collinear order, which this search leaves out, may be lower.", "In its magnetic order, a distortion shifts atoms by up to 0.03 Å, which is averaged out in the structure that is given."]}}